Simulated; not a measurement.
{"molecule": "LaCl2(OiPr)", "what": "The cross section and rate for the ionisation of dichloro(isopropoxo)lanthanum by electrons, with its polarisability, in the gas", "formula": "C3H7Cl2LaO", "ligands": {"OiPr": "isopropoxo"}, "about": "Each species is calculated as one molecule in vacuum, in its lowest form found. Molecules are chosen to fill series, and some have never been made.", "series": ["The ions of MCl2(OiPr), in the gas", "The ions of LaCl2X, in the gas"], "method": {"structure": "The lowest form found of the neutral, a singlet, from starts that the learned potential OrbMol-v2 proposed. It was relaxed in ωB97X-D3(BJ), in PySCF.", "cross_section": "The binary-encounter-Bethe (BEB) model of Kim and Rudd (Phys. Rev. A 50, 3954), a formula with no fitted constant, on the binding and kinetic energies of Hartree–Fock orbitals from PySCF 2.15.1. Those are in def2-TZVP. The level with the largest share (76%) of the orbital that ωB97X-D3(BJ)'s ion lacks is moved to ωB97M-V's vertical ionisation energy, as is any that lies above that, and the others keep Hartree–Fock's energies, which are often too deep. The rates depend strongly on those levels, so they're rougher than the peak. It's the total over all the ions that a collision gives, but leaves out excitation followed by autoionisation. Orbitals of like energies are listed together. Atoms beyond Ne have that basis uncontracted, and SBKJC core potentials, after Huo and Kim (Chem. Phys. Lett. 319, 576). Ionisation from those cores is left out.", "on_G₀W₀'s_levels": "The same sum, on ωB97X-D3(BJ)'s orbitals in that basis, with their binding energies from PySCF's G₀W₀ (density-fitted, by analytic continuation), and with no level moved. Each estimates a band of the photoelectron spectrum, without spin–orbit coupling, though beyond about 20 eV a real band often breaks up into satellites. Levels that DFT puts deeper than 40 eV only keep DFT's energies, and are marked so. A level's make-up is Löwdin's, in the free atoms' orbitals.", "dipole_and_polarisability": "ωB97M-V without its VV10 term, in PySCF, with all electrons in x2c-TZVPPall and diffuse functions. The polarisability is the electronic part alone, from the dipole in small static fields."}, "checks_against_measurements": ["On 1 measured peak cross section of a transition metal's compound, BEB on Hartree–Fock's levels is off by 0.30 Å² (2.0%), but that is too few to judge. BEB on G₀W₀'s levels is off by 9.7%.", "The rates, and the cross sections away from the peak, aren't checked.", "On 23 measured first photoelectron bands of transition metals' compounds (mostly closed shells), G₀W₀ is off by a mean of 0.25 eV (2.6%) and at most 0.7 eV, which passes the limit of 5% that was set beforehand. Their deeper levels aren't checked.", "On 16 measured polarisabilities (of hydrides, halides, three metallocenes and OsO4), ωB97M-V is off by a mean of 0.31 Å³ (3.6%), which passes the limit of 6% that was set beforehand, as do its trends. It had no case like this one, so this counts as unchecked."], "vertical_ionisation_energy_eV": {"ωB97M-V": 9.96, "PBE0-D3(BJ)": 9.57, "r²SCAN-D4": 9.26, "B2GP-PLYP-D3(BJ)": 10.07, "CCSD(T)": 10.12}, "Hartree–Fock_orbitals_[binding_eV,kinetic_eV,electrons]": [[11.4, 40.7, 2, "moved to the ionisation energy"], [11.6, 27.4, 2], [11.6, 36.7, 2], [11.8, 22.6, 4], [11.9, 31.4, 2], [12.4, 28.9, 2], [12.6, 23.1, 2], [13.9, 34.9, 4], [14.4, 40.1, 2], [14.7, 27.1, 2], [16.4, 34.7, 4], [17.6, 32.4, 2], [21.2, 39.2, 2], [25.5, 35.1, 2], [26.5, 21.0, 2], [26.9, 31.0, 2], [27.8, 26.7, 2], [29.0, 24.8, 2], [29.6, 26.0, 2], [30.1, 17.9, 2], [36.0, 65.1, 2], [49.6, 17.1, 2], [305.9, 436.0, 6], [558.6, 794.4, 2]], "BEB_cross_section_Å²": {"10 eV": 0.00419, "12 eV": 0.362, "15 eV": 2.78, "20 eV": 7.43, "30 eV": 13.7, "50 eV": 19.2, "70 eV": 20.5, "100 eV": 19.9, "200 eV": 15.8, "500 eV": 9.23, "1000 eV": 5.58}, "its_peak": {"eV": 74, "Å²": 20.5}, "BEB_rate_coefficient_for_Maxwellian_electrons_m³_per_s": {"kT = 2 eV": {"value": 3.9e-16, "with_the_methods'_highest_and_lowest_ionisation_energies": [3.8e-16, 4.5e-16]}, "kT = 3 eV": {"value": 3.6e-15, "with_the_methods'_highest_and_lowest_ionisation_energies": [3.6e-15, 3.9e-15]}, "kT = 5 eV": {"value": 2.6e-14, "with_the_methods'_highest_and_lowest_ionisation_energies": [2.5e-14, 2.7e-14]}, "kT = 10 eV": {"value": 1.4e-13, "with_the_methods'_highest_and_lowest_ionisation_energies": [1.4e-13, 1.4e-13]}}, "on_G₀W₀'s_levels": {"G₀W₀_levels_[binding_eV,kinetic_eV,electrons,make-up]": [[10.3, 48.3, 4, "52% O 2p"], [10.9, 23.4, 4, "95% Cl 3p"], [11.1, 25.2, 2, "80% Cl 3p"], [11.2, 21.8, 2, "88% Cl 3p"], [11.5, 27.1, 2, "68% Cl 3p"], [11.7, 23.0, 2, "86% Cl 3p"], [13.0, 34.7, 4, "48% C 2p, 33% H 1s"], [13.4, 41.1, 2, "43% C 2p, 28% O 2p"], [14.0, 27.6, 2, "59% C 2p, 37% H 1s"], [14.9, 33.7, 2, "60% C 2p"], [15.4, 35.1, 2, "53% C 2p, 20% H 1s"], [16.2, 32.7, 2, "53% C 2p"], [19.1, 40.3, 2, "27% H 1s, 27% C 2p"], [22.6, 35.9, 2, "48% C 2s, 33% H 1s"], [22.7, 18.7, 2, "77% Cl 3s"], [23.6, 29.9, 4, "42% Cl 3s, 22% C 2s"], [26.5, 29.1, 2, "73% La 5p"], [26.7, 24.6, 2, "87% La 5p"], [26.9, 20.4, 2, "79% La 5p"], [30.5, 61.7, 2, "57% O 2s"], [44.8, 17.3, 2, "98% La 5s", "DFT's"], [280.0, 435.5, 6, "99% C 1s", "DFT's"], [522.4, 793.8, 2, "100% O 1s", "DFT's"]], "BEB_cross_section_Å²": {"12 eV": 0.871, "15 eV": 3.97, "20 eV": 9.28, "30 eV": 16.4, "50 eV": 22.1, "70 eV": 23.2, "100 eV": 22.4, "200 eV": 17.5, "500 eV": 10.1, "1000 eV": 6.11}, "its_peak": {"eV": 71, "Å²": 23.2}, "BEB_rate_coefficient_for_Maxwellian_electrons_m³_per_s": {"kT = 2 eV": 5.7e-16, "kT = 3 eV": 5e-15, "kT = 5 eV": 3.3e-14, "kT = 10 eV": 1.7e-13}, "agreement": "Its first level, at 10.24 eV, is 3% above ωB97M-V's vertical ionisation energy. Its peak is 13% above that on Hartree–Fock's levels, and its rate at kT = 3 eV is 37% above theirs."}, "in_ωB97M-V": {"dipole_moment_D": 4.36, "mean_polarisability_Å³": 17.2}, "atoms_in_ωB97X-D3(BJ)_Å": "La 0.000 0.000 0.000; Cl 1.397 -1.637 1.506; Cl 1.062 2.210 -0.937; C -1.299 -1.797 -3.553; C -2.143 -1.619 -2.294; C -2.627 -2.952 -1.730; O -1.395 -0.926 -1.316; H -0.414 -2.417 -3.332; H -0.957 -0.820 -3.928; H -1.875 -2.291 -4.352; H -3.026 -1.000 -2.547; H -1.767 -3.589 -1.468; H -3.247 -3.491 -2.465; H -3.230 -2.792 -0.823", "run_times": ["ωB97X-D3(BJ) relaxations of a neutral species, with its vibrations, and its single points in four functionals and with spin–orbit coupling, and its ions at that structure, its Hartree–Fock orbitals and its dipole in small fields, in PySCF (14 atoms): 975 s on 8 vCPUs (AMD EPYC).", "ωB97X-D3(BJ) single points of a neutral and its cation, with the neutral's Hartree–Fock orbitals and G0W0 levels, in PySCF (14 atoms): 144 s on 8 vCPUs (AMD EPYC)."]}